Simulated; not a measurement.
{"formula": "Mn2Ru4GaGe", "space_group": "R-3m", "property": "altermagnetism and spin splitting", "method": {"name": "r²SCAN", "program": "dft", "known_error": "Its classing of a given order agreed with a second analysis for all 137 antiferromagnets in our tests, so it is as sure as the calculated order and structure."}, "notes": ["In the calculated order, spins are opposed in all of the Mn–Mn pairs at 4.17 Å and in none at 4.22 Å. The real crystal's pattern can be another.", "The remaining notes are on the crystal's structure and ground state.", "r²SCAN can give a metal moments that are too large, or that the real one lacks, and can choose the wrong order."], "structure": {"cell": {"a": 4.22, "c": 20.633}, "sites": [["Mn", "6c", 0, 0, 0.2514], ["Ru", "6c", 0, 0, 0.1263], ["Ru", "6c", 0, 0, 0.3761], ["Ga", "3a", 0, 0, 0], ["Ge", "3b", 0, 0, 0.5]], "relaxed_in": "r²SCAN", "starting_structure": "a calculated one, made by putting other elements into a structure from the Materials Project or the Crystallography Open Database and relaxing it with the learned potential PET-OMat"}, "values": {"is_altermagnet": false, "largest_spin_moment_within_a_sphere_μB": 3.19}, "ground_state": {"method": "r²SCAN", "program": "dft", "energy_above_hull_meV_per_atom": 0, "magnetic_order": "antiferromagnetic"}, "notes_on_the_results": {"notes": ["It isn't an altermagnet, since an inversion takes one spin's atoms to the other's, which makes the two spins' bands the same at every k-point. None of the orders that were searched is one."]}}